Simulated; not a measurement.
{"property": "migration barrier of a dopant or an impurity", "host": "TiN", "host_structure": "rock-salt", "guest": "O", "defect": "interstitial O", "definition": "The highest point of the lowest path that was found on which the guest can travel without end in at least one direction, counted from the defect's lowest form (a form is a relaxed local minimum). As for diffusion in equilibrium, the path needn't pass through that form, though a guest that starts there has to get out of it first. The guest may take a host atom's site while that atom stays beside it (within 3.3 Å for the lowest form, unless the path has a lower one, and about 4.7 Å on the way). It leaves out the energy to form the defect, and any trapping at others.", "method": "Plane-wave PAW DFT in our DFT code, on the host's r²SCAN lattice, with the supercell fixed and all atoms free. Forms were relaxed from many starts and joined by climbing-image elastic bands, in r²SCAN at 420 eV, in 128 sites with 2×2×2 k-points. In all it took 74 relaxations and 78 bands in r²SCAN. r²SCAN's barrier is from single points on the deciding structures, at 520 eV with 4×4×4 k-points. It has no spin polarisation. There is no zero-point, thermal, spin–orbit or added dispersion term.", "known_errors": "r²SCAN missed 13 measured barriers of H, C, N and O in elemental metals by 0.18 eV on average (at worst 0.60 too high). No compound was checked. The search can miss a lower form or path. A second one, with other random starts and twice the effort, moved 3 of 97 barriers by over 0.1 eV. VASP, on the same structures, came within 0.02 eV of 18 r²SCAN barriers of closed-shell defects in hosts with a gap, on average, and 0.11 at worst.", "migration_barrier_eV": {"r2SCAN": 1.32}, "r2SCAN_barrier_is_for_travel": "in all three dimensions", "directions": {"about": "These are r²SCAN's as relaxed, and those by extent count from form A. Directions and planes are in the conventional cell, and stand for their equivalents, which together may span more dimensions than one path does. All but the lowest had a lighter search, and so are upper bounds.", "r2SCAN_barriers_by_extent_of_travel_eV": {"in all three dimensions": 1.3}}, "path": {"about": "Structures and energies here are r²SCAN's as relaxed, before the final single points, and energies count from form A. A letter stands for all of a form's copies by symmetry, and a hop may be taken either way. Up to five of the lowest forms are listed, with those on the path. Other atoms than those named may lie well off their sites.", "forms": {"A": {"r2SCAN_energy_eV": 0.0, "is": "O between the sites. Nearest to the guest are 4 Ti at 1.89 Å and 4 N at 2.14 Å."}, "B": {"r2SCAN_energy_eV": 0.41, "is": "O on a site of N, with a displaced N atom 2.4 Å from it. Nearest to the guest are 6 Ti at 2.12 to 2.36 Å and 1 N at 2.38 Å."}, "C": {"r2SCAN_energy_eV": 0.55, "is": "O 0.5 Å from a site of N, with a displaced N atom 2.2 Å from it. Nearest to the guest are 3 Ti at 1.97 Å and 1 N at 2.18 Å."}, "D": {"r2SCAN_energy_eV": 0.57, "is": "O on a site of N, with a displaced N atom 2.7 Å from it. Nearest to the guest are 6 Ti at 2.16 to 2.28 Å and 1 N at 2.69 Å."}, "E": {"r2SCAN_energy_eV": 0.8, "is": "O 0.8 Å from a site of N. Nearest to the guest are 1 N at 1.38 Å and 3 Ti at 1.98 Å."}}, "hops": [{"hop": 1, "between": ["E", "A"], "largest_moves": "O by 1.1 Å", "r2SCAN_energies_along_it_eV": [0.78, 1.3, 0.57, 0.12, 0.01], "is_the_highest": true}, {"hop": 2, "between": ["E", "E"], "largest_moves": "O by 0.9 Å", "r2SCAN_energies_along_it_eV": [0.8, 0.93, 1.04, 0.93, 0.8]}], "a_sequence_of_hops_that_repeats": [1, 2, 1], "at_the_highest_saddle": "Nearest to the guest are 1 N at 1.66 Å and 3 Ti at 1.92 Å."}, "r2SCAN_as_relaxed_by_sites_in_the_supercell_eV": {"128": 1.3}, "structures": {"about": "The cells are the host's r²SCAN ones. The atoms are those within 4.5 Å of the guest, in Å from it, as r²SCAN relaxed them. The saddle needn't lie beside the lowest form.", "space_group": "Fm-3m (225)", "conventional_cell_ang": [[4.233, 0.0, 0.0], [0.0, 4.233, 0.0], [0.0, 0.0, 4.233]], "supercell_ang": [[0.0, 8.465, 8.465], [8.465, 0.0, 8.465], [8.465, 8.465, 0.0]], "lowest_form": ["O 0.00 0.00 0.00", "Ti -1.09 1.10 -1.09", "Ti -1.08 -1.09 1.10", "Ti 1.10 -1.09 -1.08", "Ti 1.09 1.09 1.09", "N -1.24 -1.24 -1.24", "N -1.23 1.24 1.24", "N 1.24 1.24 -1.23", "N 1.24 -1.23 1.24", "N -1.05 1.07 -3.16", "N -3.16 1.07 -1.05", "N 1.07 -1.05 -3.16", "N -3.16 -1.05 1.07", "N 1.07 -3.16 -1.05", "N -1.05 -3.16 1.07", "N -1.05 3.17 -1.05", "N -1.05 -1.06 3.17", "N 3.17 -1.06 -1.05", "N 1.07 3.17 1.07", "N 3.17 1.06 1.07", "N 1.07 1.06 3.17", "Ti -1.06 -1.06 -3.20", "Ti -3.20 -1.06 -1.06", "Ti -1.06 -3.20 -1.06", "Ti 1.08 1.08 -3.20", "Ti -3.20 1.08 1.08", "Ti 1.08 -3.20 1.08", "Ti 1.08 3.21 -1.07", "Ti -1.07 3.21 1.08", "Ti 3.21 1.07 -1.07", "Ti -1.07 1.07 3.21", "Ti 1.08 -1.07 3.21", "Ti 3.21 -1.07 1.08"], "highest_saddle": ["O 0.00 0.00 0.00", "N 0.96 0.96 0.96", "Ti 0.68 -1.66 0.68", "Ti -1.66 0.68 0.68", "Ti 0.68 0.68 -1.66", "N 0.68 -1.57 -1.57", "N -1.57 -1.57 0.68", "N -1.57 0.68 -1.57", "Ti -1.43 -1.43 -1.43", "Ti 0.68 0.68 2.87", "Ti 2.87 0.68 0.68", "Ti 0.68 2.87 0.68", "N 0.64 -1.47 2.75", "N 2.75 -1.47 0.64", "N -1.47 0.64 2.75", "N 2.75 0.64 -1.47", "N -1.47 2.75 0.64", "N 0.64 2.75 -1.47", "Ti -1.47 -1.47 2.73", "Ti 2.73 -1.47 -1.47", "Ti -1.47 2.73 -1.47", "N 0.64 -3.63 0.64", "N -3.63 0.64 0.64", "N 0.64 0.64 -3.63", "Ti 0.64 -3.63 -1.51", "Ti -1.51 -3.63 0.64", "Ti -3.63 -1.51 0.64", "Ti -3.63 0.64 -1.51", "Ti 0.64 -1.51 -3.63", "Ti -1.51 0.64 -3.63", "N 2.81 0.64 2.80", "N 0.64 2.81 2.80", "N 2.80 2.81 0.64", "N -1.48 -3.59 -1.48", "N -1.48 -1.48 -3.59", "N -3.59 -1.48 -1.48", "Ti 2.75 -1.47 2.75", "Ti -1.47 2.75 2.75", "Ti 2.75 2.75 -1.47"]}, "warnings_in_any_run_including_those_set_aside": {"cutoff_below_recommended": "The cutoff of 420 eV is below the recommended 500 eV.", "neb_end_point": "The first end point is at least 0.482 eV higher than another geometry on the same side of the energy maximum, so the barrier from this end point is underestimated."}, "run_times": ["a stretch of the search, which is many r²SCAN relaxations and elastic bands, in our DFT code, 9 runs (129 atoms): 2,704 to 6,299 s each on 16 vCPUs (AMD EPYC).", "r²SCAN single point, at the higher cutoff and on the finer mesh, in our DFT code, 5 runs (129 atoms): 230 to 382 s each on 16 vCPUs (AMD EPYC)."]}